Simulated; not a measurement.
{"formula": "GdV6Sn6", "space_group": "P6/mmm", "property": "shifts of the vibrations at Γ with pressure", "method": {"name": "harmonic modes at Γ, from force constants by displacements in r²SCAN, in cells with 2% less and more volume, with the shape and atoms relaxed, in the same magnetic order", "program": "The DFT code, with our own scripts for the modes and their slopes", "known_error": "In our only test on a metal, Sb, the slope was nearly twice the measured one, while in 14 insulators without moments, half of 62 measured slopes, all under 10 cm⁻¹ per GPa, were met within 0.4."}, "notes": ["A Grüneisen parameter is −d ln ν/d ln V, and a slope is that times the frequency over the bulk modulus, both at zero pressure and 0 K.", "In our tests, two codes' Grüneisen parameters differed by up to 0.15 for lines above 170 cm⁻¹, and mostly by up to 0.4 for those from 90 to 150, and none under 90 was compared. For a line near 90 cm⁻¹ that pressure softens fast, they were −5.9 and −4.4.", "In our tests on 20 non-magnetic metals in r²SCAN, 1.5 times the k-points along each axis changed the highest line's Grüneisen parameter by 3% or less in 18, and by 10 and 14% in the other two.", "The magnetic order lowers the symmetry, and so splits some lines. Their means are given.", "The k-points can move a metal's low modes far: in our tests a denser mesh raised one by half in one metal, and made a large imaginary one real in another.", "The values leave out spin–orbit coupling.", "The remaining notes are on the crystal's structure and ground state.", "r²SCAN can give a metal moments that are too large, or that the real one lacks, and can choose the wrong order.", "r²SCAN's large moments on V made several metals' volumes over 5% too large in our tests."], "caution": "Some of these results are doubtful; see the notes after them.", "structure": {"cell": {"a": 5.578, "c": 9.249}, "sites": [["Gd", "1a", 0, 0, 0], ["V", "6i", 0.5, 0, 0.2479], ["Sn", "2c", "1/3", "2/3", 0], ["Sn", "2d", "1/3", "2/3", 0.5], ["Sn", "2e", 0, 0, 0.3356]], "relaxed_in": "r²SCAN", "starting_structure": "a calculated one from the Open Quantum Materials Database"}, "values": {"highest_mode_slope_cm-1_per_GPa": 5.2, "highest_mode_gruneisen_parameter": 1.61, "least_gruneisen_parameter_of_modes_from_50_cm-1": 0.9, "modes": [{"frequency_cm-1": 74, "symmetry": "E1u", "allowed_in": "infrared", "gruneisen_parameter": 1.6, "slope_cm-1_per_GPa": 1.4, "kinetic_energy_and_motion": "Sn 60%, Gd 36%"}, {"frequency_cm-1": 75, "symmetry": "A2u", "allowed_in": "infrared", "gruneisen_parameter": 2.0, "slope_cm-1_per_GPa": 1.7, "kinetic_energy_and_motion": "Sn 47%, Gd 42%"}, {"frequency_cm-1": 91, "symmetry": "E1g", "allowed_in": "Raman", "gruneisen_parameter": 1.3, "slope_cm-1_per_GPa": 1.4, "kinetic_energy_and_motion": "Sn 71%, V 29%"}, {"frequency_cm-1": 99, "symmetry": "E1u", "allowed_in": "infrared", "gruneisen_parameter": 1.6, "slope_cm-1_per_GPa": 1.8, "kinetic_energy_and_motion": "Sn 85%"}, {"frequency_cm-1": 115, "symmetry": "B1g", "allowed_in": "neither Raman nor infrared", "gruneisen_parameter": 1.3, "slope_cm-1_per_GPa": 1.7, "kinetic_energy_and_motion": "Sn 60%, V 40%"}, {"frequency_cm-1": 120, "symmetry": "E2g", "allowed_in": "Raman", "gruneisen_parameter": 1.7, "slope_cm-1_per_GPa": 2.3, "kinetic_energy_and_motion": "Sn 95%"}, {"frequency_cm-1": 139, "symmetry": "A1g", "allowed_in": "Raman", "gruneisen_parameter": 1.2, "slope_cm-1_per_GPa": 1.9, "kinetic_energy_and_motion": "Sn 100%"}, {"frequency_cm-1": 141, "symmetry": "E2g", "allowed_in": "Raman", "gruneisen_parameter": 1.6, "slope_cm-1_per_GPa": 2.6, "kinetic_energy_and_motion": "Sn 98%"}, {"frequency_cm-1": 142, "symmetry": "E1u", "allowed_in": "infrared", "gruneisen_parameter": 2.0, "slope_cm-1_per_GPa": 3.2, "kinetic_energy_and_motion": "Gd 50%, Sn 42%"}, {"frequency_cm-1": 147, "symmetry": "A2u", "allowed_in": "infrared", "gruneisen_parameter": 0.9, "slope_cm-1_per_GPa": 1.6, "kinetic_energy_and_motion": "Sn 56%, Gd 44%"}, {"frequency_cm-1": 154, "symmetry": "A2u", "allowed_in": "infrared", "gruneisen_parameter": 0.9, "slope_cm-1_per_GPa": 1.6, "kinetic_energy_and_motion": "Sn 100%"}, {"frequency_cm-1": 172, "symmetry": "B1g", "allowed_in": "neither Raman nor infrared", "gruneisen_parameter": 1.37, "slope_cm-1_per_GPa": 2.7, "kinetic_energy_and_motion": "Sn 100%"}, {"frequency_cm-1": 176, "symmetry": "E1g", "allowed_in": "Raman", "gruneisen_parameter": 1.65, "slope_cm-1_per_GPa": 3.3, "kinetic_energy_and_motion": "V 90%"}, {"frequency_cm-1": 178, "symmetry": "E1u", "allowed_in": "infrared", "gruneisen_parameter": 1.68, "slope_cm-1_per_GPa": 3.4, "kinetic_energy_and_motion": "V 67%, Sn 33%"}, {"frequency_cm-1": 181, "symmetry": "B2u", "allowed_in": "neither Raman nor infrared", "gruneisen_parameter": 1.05, "slope_cm-1_per_GPa": 2.2, "kinetic_energy_and_motion": "V 100%"}, {"frequency_cm-1": 213, "symmetry": "E1g", "allowed_in": "Raman", "gruneisen_parameter": 1.93, "slope_cm-1_per_GPa": 4.7, "kinetic_energy_and_motion": "V 82%, Sn 18%"}, {"frequency_cm-1": 216, "symmetry": "E1u", "allowed_in": "infrared", "gruneisen_parameter": 1.86, "slope_cm-1_per_GPa": 4.6, "kinetic_energy_and_motion": "V 82%, Sn 18%"}, {"frequency_cm-1": 234, "symmetry": "A1g", "allowed_in": "Raman", "gruneisen_parameter": 1.33, "slope_cm-1_per_GPa": 3.5, "kinetic_energy_and_motion": "V 100%"}, {"frequency_cm-1": 239, "symmetry": "B1u", "allowed_in": "neither Raman nor infrared", "gruneisen_parameter": 1.79, "slope_cm-1_per_GPa": 4.9, "kinetic_energy_and_motion": "V 100%"}, {"frequency_cm-1": 240, "symmetry": "B2g", "allowed_in": "neither Raman nor infrared", "gruneisen_parameter": 1.69, "slope_cm-1_per_GPa": 4.7, "kinetic_energy_and_motion": "V 100%"}, {"frequency_cm-1": 241, "symmetry": "B1g", "allowed_in": "neither Raman nor infrared", "gruneisen_parameter": 1.45, "slope_cm-1_per_GPa": 4.0, "kinetic_energy_and_motion": "V 60%, Sn 40%"}, {"frequency_cm-1": 250, "symmetry": "E2u", "allowed_in": "neither Raman nor infrared", "gruneisen_parameter": 1.56, "slope_cm-1_per_GPa": 4.5, "kinetic_energy_and_motion": "V 100%"}, {"frequency_cm-1": 270, "symmetry": "A2u", "allowed_in": "infrared", "gruneisen_parameter": 1.35, "slope_cm-1_per_GPa": 4.2, "kinetic_energy_and_motion": "V 63%, Sn 37%"}, {"frequency_cm-1": 282, "symmetry": "E2g", "allowed_in": "Raman", "gruneisen_parameter": 1.61, "slope_cm-1_per_GPa": 5.2, "kinetic_energy_and_motion": "V 93%"}], "bulk_modulus_GPa": 87, "percent_change_of_axes_for_1_percent_of_volume": {"a": 0.38, "c": 0.24}}, "ground_state": {"method": "r²SCAN", "program": "dft", "energy_above_hull_meV_per_atom": 0, "magnetic_order": "ferrimagnetic"}, "notes_on_the_results": {"notes": ["If it's really a metal, free electrons largely hide the infrared lines.", "A separate calculation of its harmonic spectrum, by frozen waves, found no imaginary mode at its own wavevectors.", "The remaining notes are on the crystal's structure and ground state.", "In its magnetic order, a distortion strains the crystal by up to 0.6%, which is averaged out in the structure that is given."]}, "run_times": {"this_property": ["r²SCAN relaxation in a fixed cell, 6 runs (13 atoms, 360 k-points, spin-polarised): from 26 s (1 step) to 57 s (3 steps) on 16 vCPUs (AMD EPYC), summing to 4.5 min.", "r²SCAN finite-difference Γ-point phonons with their ground state, 3 runs (13 atoms, 360 k-points, spin-polarised): 33 to 49 min each on 16 vCPUs (Intel Xeon), summing to 2.0 h.", "Together these used 33 vCPU-hours."]}}